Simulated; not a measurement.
{"formula": "Co3CuN", "space_group": "Pm-3m", "property": "surface energy and work function", "of": {"face": "(1 1 0)", "terminations": ["CoCuN, with 2 Co at 1.32 Å beneath it as cut", "2 Co, with CoCuN at 1.32 Å beneath it as cut"]}, "method": {"name": "r²SCAN on a slab", "program": "dft", "known_error": "In our r²SCAN tests on four faces of Fe and Ni, work functions were 0.25 to 1.0 eV too low, and Fe's mean surface energy matched measurement; other magnets' are untested."}, "notes": ["The slab was started in the crystal's magnetic order, and no other was tried at the face.", "The surface stress is rough: in our test on one face of a metal, it went from 0.8 to 1.9 N/m with the mesh and the thickness.", "The moments are sizes, for each element's outermost atoms, however deep those lie. Each is within a sphere whose radius is about 0.4 of its atom's shortest bond, so a change in that bond at the face changes the value by that alone.", "The cut breaks 30.6 Co–Co (2.63 Å), 30.6 Co–Cu (2.63 Å) and 10.2 Co–N (1.86 Å) bonds per nm², for the two new faces together.", "The slab's two sides differ, so its energy and stress are their means, and any pair of numbers is in the order of the terminations.", "The slab is bare and stoichiometric. A learned potential (PET-OMat) chose its cut and starting positions, from which r²SCAN relaxed it, with its middle held. A reconstruction may have been missed, and no other thickness was tried.", "The remaining notes are on the crystal's structure and ground state.", "r²SCAN can give a metal moments that are too large, or that the real one lacks, and can choose the wrong order.", "r²SCAN puts the magnetic metals Cr, Fe and Co too low in energy beside many of their compounds, so this crystal's energy above the hull may be too high."], "structure": {"cell": {"a": 3.722}, "sites": [["Co", "3c", 0, 0.5, 0.5], ["Cu", "1a", 0, 0, 0], ["N", "1b", 0.5, 0.5, 0.5]], "relaxed_in": "r²SCAN", "starting_structure": "a calculated one from the Materials Cloud three-dimensional crystals database, as copied in the data set Massive Atomic Diversity", "slab": {"atoms": 20, "thickness_A": 10.5, "surface_cell": {"a": 3.72, "b": 5.26, "gamma": 90.0}}}, "values": {"mean_surface_energy_J_per_m2": 2.13, "work_function_eV": [4.43, 4.3], "mean_tensile_surface_stress_averaged_over_directions_N_per_m": 1.8, "outer_atoms_move_out_from_slab_middle_A": [{"Cu": -0.17, "Co": -0.06, "N": 0.02}, {"Co": -0.12}], "moment_within_spheres_of_topmost_atoms_μB": [{"Co": 1.68}, {"Co": 1.86}], "their_moment_within_spheres_in_the_crystal_μB": [{"Co": 1.57}, {"Co": 1.57}]}, "ground_state": {"method": "r²SCAN", "program": "dft", "energy_above_hull_meV_per_atom": 51, "magnetic_order": "ferromagnetic"}, "notes_on_the_results": {"notes": ["Another cut of this face gives 2.19 J/m²."]}, "run_times": {"this_property": ["The learned potential PET-OMat, first guess at the structure, which DFT may not use (5 atoms): 14 s on 4 vCPUs (AMD EPYC).", "The learned potential PET-OMat, screening and relaxations of candidate slabs, 3 runs (at most 96 atoms): from 35 s (1 face) to 1.9 min (7 faces) on 16 vCPUs, summing to 3.2 min.", "r²SCAN relaxation in a fixed cell (15 atoms, 100 k-points, spin-polarised, cell with vacuum, 5 steps): 74 s on 4 vCPUs (AMD EPYC).", "r²SCAN relaxation in a fixed cell, 4 runs (spin-polarised, cell with vacuum): from 55 s (25 atoms, 49 k-points, 6 steps) to 5.9 min (50 atoms, 28 k-points, 7 steps) on 16 vCPUs (Intel Xeon), summing to 9.6 min.", "r²SCAN single point, 5 runs (spin-polarised): from 29 s (5 atoms, 4,050 k-points) to 3.2 min (10 atoms, 2,046 k-points) on 4 vCPUs, summing to 11 min.", "r²SCAN single point, 5 runs (spin-polarised): from 52 s (20 atoms, 165 k-points, cell with vacuum) to 8.3 min (50 atoms, 66 k-points, cell with vacuum) on 16 vCPUs, summing to 15 min.", "Together these used 8.2 vCPU-hours.", "These runs were for 5 cuts of its faces together."]}}